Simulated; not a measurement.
{"reaction": "Hf(OMe)3(SH) → Hf(OMe)3 + SH", "what": "Loss of SH from trimethoxo(sulfanyl)hafnium as a radical, in the gas", "ligands": {"OMe": "methoxo", "SH": "sulfanyl"}, "about": "Each species is calculated as one uncharged molecule in vacuum, in its lowest form found, whatever its form in a real solid, liquid or vapour. Molecules are chosen to fill series, and some have never been made.", "series": ["Loss of SH from M(OMe)3(SH) as a radical, in the gas", "Loss of X from Hf(OMe)3X as a radical, in the gas", "Loss of SH from Hf(SH)Z3 as a radical, in the gas"], "method": {"program": "The DFT code, in Gaussian basis sets, with all electrons and scalar relativity (X2C).", "structures": "Shapes, conformers and spins were searched with the learned potential OrbMol-v2. The lowest few of each spin were then relaxed in PBE0-D3(BJ), which also gave the harmonic vibrations. That used x2c-TZVPPall on C and H, and the energies' basis on other atoms.", "energies": "Single points on those structures, each with a search for lower electronic states, in x2c-TZVPPall (quadruple zeta from K on) with added diffuse functions, and with no counterpoise correction. Open shells are unrestricted, and so is a singlet where that lowers it. Each species has the spin that is lowest in ωB97M-V, which is the main method. ωB97M(2) is a double hybrid. Its second-order term can fail badly for a partly filled d shell, above all in the first row.", "CCSD(T)": "On restricted Hartree–Fock orbitals, in x2c-TZVPPall, plus MP2's change on going to x2c-QZVPPall with added diffuse functions. Hf to Hg instead have cc-pwCVTZ-PP and cc-pwCVQZ-PP, with core potentials. The valence is correlated, with any shells just under it, and the rest is frozen. It isn't extrapolated to a complete basis.", "thermal_terms": "An ideal gas at 1 bar, of rigid rotors with PBE0-D3(BJ)'s unscaled harmonic vibrations. The entropy of modes under about 100 cm⁻¹ is damped by Grimme's formula. Only one conformer counts, so entropies and free energies of floppy molecules are rough. All the methods share these terms, and the spin–orbit shift.", "charges_and_bond_orders": "Intrinsic charges and spin populations come from the DFT code's own form of intrinsic atomic orbitals, and bond orders are Wiberg–Mayer indices in similar orbitals.", "spin_orbit_coupling": "Its shift is that of self-consistent two-component PBE0, in a triple-zeta basis with spin–orbit core potentials on heavy atoms. A light degenerate radical has its first-order lowering instead, and a free F, Cl or Br atom has its hydride's shift plus that lowering (an atom's from the DFT code's built-in PBE atom)."}, "check_against_measurements": "This reaction counts as unchecked, as the check had too few cases like it. On 30 measured transition metals' bond enthalpies (nearly all to F, Cl or methyl, and none of them to Zr or Hf), ωB97M-V is off by a mean of 18 kJ/mol (4.8%), and passes the marks that were set beforehand.", "check_of_the_search": "Of 139 random reactions that were searched again, with 2.5 times the effort and other random starts, 0 of 263 species and 2 of 32 saddles came out over 4 kJ/mol lower. The largest fall in a barrier was 41 kJ/mol (13%). The reaction enthalpies moved by a mean of 0.1 kJ/mol (0.04%). That leaves out 1 whose repeat hadn't ended.", "products_less_reactants": {"enthalpy_at_298_K_kJ_per_mol": {"ωB97M-V": 401.2, "PBE0-D3(BJ)": 392.3, "r²SCAN-D4": 390.0, "ωB97M(2)": 399.0, "CCSD(T)": 397.2}, "agreement": "The 5 values agree on its sign. They span 11 kJ/mol, or 3% of ωB97M-V's.", "its_parts_kJ_per_mol": {"ωB97M-V electronic energy": 408.6, "spin–orbit shift": -2.0, "PBE0-D3(BJ) zero-point energy": -7.9, "heating to 298 K": 2.5}, "PBE0-D3(BJ)_entropy_at_298_K_J_per_mol_K": 155, "ωB97M-V_Gibbs_energy_at_1_bar_kJ_per_mol": {"298 K": 355, "500 K": 322, "700 K": 288}, "D3(BJ)_dispersion's_part_of_PBE0's_value_kJ_per_mol": 8.4}, "the_broken_bond_in_PBE0-D3(BJ)": {"ligand": "SH", "distances_Å": {"Hf–S": 2.47}, "bond_order": 0.93, "relaxed_force_constant_N_per_m": 176, "ligand's_intrinsic_charge_e": -0.41, "ligand's_Bader_charge_e": -0.64, "electronic_energy_to_part_the_unrelaxed_fragments_kJ_per_mol": 417, "their_relaxation_afterwards_kJ_per_mol": {"the rest": -18, "the ligand": 0}}, "ceilings_on_the_rate": {"method": "A rough ceiling, as no path was searched: the equilibrium constant, times the rate at which the two products would rejoin if every collision of hard spheres 5 Å across did so, and at most kT/h. A barrier to rejoining, a change of spin or the need to line up makes the real rate lower, perhaps by powers of ten. It's the forward rate alone, in the high-pressure limit, so a small molecule at a reactor's pressure can be far slower, and a surface far faster. The rates aren't checked against measurements, and an error of 10 kJ/mol changes one 8-fold at 300 °C. The methods share their entropies, whose error can be tenfold too, and isn't in the spread.", "200 °C": {"log10_of_the_rate_per_s": {"ωB97M-V": -26.2, "PBE0-D3(BJ)": -25.2, "r²SCAN-D4": -24.9, "ωB97M(2)": -25.9, "CCSD(T)": -25.7}, "spread_across_methods_in_powers_of_ten": 1.2, "in_ωB97M-V": {"set_by": "the products' parting", "ΔH_kJ_per_mol": 400, "log10_of_the_prefactor_of_exp(−ΔH/RT)_per_s": 18.0}}, "300 °C": {"log10_of_the_rate_per_s": {"ωB97M-V": -18.4, "PBE0-D3(BJ)": -17.6, "r²SCAN-D4": -17.4, "ωB97M(2)": -18.2, "CCSD(T)": -18.0}, "spread_across_methods_in_powers_of_ten": 1.0, "in_ωB97M-V": {"set_by": "the products' parting", "ΔH_kJ_per_mol": 399, "log10_of_the_prefactor_of_exp(−ΔH/RT)_per_s": 18.0}}, "400 °C": {"log10_of_the_rate_per_s": {"ωB97M-V": -12.9, "PBE0-D3(BJ)": -12.3, "r²SCAN-D4": -12.1, "ωB97M(2)": -12.8, "CCSD(T)": -12.6}, "spread_across_methods_in_powers_of_ten": 0.9, "in_ωB97M-V": {"set_by": "the products' parting", "ΔH_kJ_per_mol": 398, "log10_of_the_prefactor_of_exp(−ΔH/RT)_per_s": 18.0}}}, "species": [{"species": "Hf(OMe)3(SH)", "name": "trimethoxo(sulfanyl)hafnium", "formula": "C3H10HfO3S", "spin": "singlet", "starts_relaxed": {"by the learned potential": 32, "by DFT, until clearly higher": 1}, "in_PBE0-D3(BJ)": {"bonds_to_the_centre": [{"ligand": "OMe", "count": 3, "distances_Å": {"Hf–O": 1.902}, "bond_order": 1.01, "relaxed_force_constant_N_per_m": 426, "ligand's_intrinsic_charge_e": -0.36}, {"ligand": "SH", "count": 1, "distances_Å": {"Hf–S": 2.47}, "bond_order": 0.93, "relaxed_force_constant_N_per_m": 176, "ligand's_intrinsic_charge_e": -0.41}], "angles_degrees": {"O–Hf–O": [109, 112], "O–Hf–S": [105, 110]}, "centre's_charge_e": {"intrinsic": 1.47, "Bader": 2.58}, "dipole_moment_D": 3.29, "highest_filled_level_eV": -6.86, "orbital_gap_eV": 6.43, "zero_point_energy_kJ_per_mol": 348.7, "entropy_at_298_K_J_per_mol_K": 523, "strongest_harmonic_infrared_bands_[cm⁻¹,km/mol]": [[492, 83], [1223, 1316], [1269, 193], [3014, 332], [3083, 162]], "atoms_Å": "Hf 0.000 0.000 0.000; C 0.489 2.214 -2.381; O 0.306 1.264 -1.387; H 0.129 1.841 -3.345; H -0.055 3.133 -2.143; H 1.550 2.461 -2.482; C -1.308 1.479 2.620; O -0.679 0.825 1.569; H -0.704 1.397 3.529; H -1.442 2.540 2.392; H -2.289 1.039 2.818; C -2.063 -2.325 -1.074; O -1.168 -1.358 -0.640; H -2.336 -2.159 -2.120; H -1.618 -3.321 -0.988; H -2.977 -2.305 -0.472; S 2.147 -1.004 0.695; H 2.425 -1.435 -0.548"}}, {"species": "Hf(OMe)3", "name": "trimethoxohafnium", "formula": "C3H9HfO3", "spin": "doublet", "⟨S²⟩_in_ωB97M-V": 0.751, "starts_relaxed": {"by the learned potential": 32, "by DFT, until clearly higher": 1}, "in_PBE0-D3(BJ)": {"bonds_to_the_centre": [{"ligand": "OMe", "count": 3, "distances_Å": {"Hf–O": 1.909}, "bond_order": 1.01, "relaxed_force_constant_N_per_m": 411, "ligand's_intrinsic_charge_e": -0.38}], "angles_degrees": {"O–Hf–O": [120]}, "centre's_charge_e": {"intrinsic": 1.15, "Bader": 2.07}, "centre's_intrinsic_spin_population": 1.04, "dipole_moment_D": 0.01, "highest_filled_level_eV": -4.47, "orbital_gap_eV": 3.16, "zero_point_energy_kJ_per_mol": 324.6, "entropy_at_298_K_J_per_mol_K": 483, "strongest_harmonic_infrared_bands_[cm⁻¹,km/mol]": [[174, 31], [493, 152], [1222, 1393], [3010, 346], [3079, 203]], "atoms_Å": "Hf 0.000 0.000 0.000; C -3.050 -1.047 0.682; O -1.767 -0.606 0.394; H -3.733 -0.807 -0.138; H -3.430 -0.573 1.593; H -3.061 -2.131 0.830; C 1.439 -0.848 -2.841; O 0.834 -0.495 -1.644; H 0.697 -1.205 -3.563; H 2.171 -1.646 -2.682; H 1.959 0.009 -3.280; C 1.607 1.897 2.164; O 0.934 1.097 1.252; H 0.916 2.586 2.661; H 2.382 2.488 1.666; H 2.087 1.282 2.932"}}, {"species": "SH", "name": "sulfanyl radical", "formula": "HS", "smiles": "[SH]", "spin": "doublet", "⟨S²⟩_in_ωB97M-V": 0.753}], "run_times": ["search over shapes, conformers and spins, with the learned potential OrbMol-v2, 3 runs (2 to 18 atoms): 11 to 94 s each on 4 vCPUs (AMD EPYC).", "PBE0-D3(BJ) relaxations and vibrations, in the DFT code, 2 runs (16 to 18 atoms): 288 to 400 s each on 8 vCPUs (AMD EPYC).", "single points in four functionals, with PBE0's charges and bond orders, in the DFT code, 2 runs (16 to 18 atoms): 140 to 148 s each on 8 vCPUs (AMD EPYC).", "PBE0-D3(BJ) relaxations and vibrations, in the DFT code (2 atoms): 5 s on 4 vCPUs (AMD EPYC).", "single points in four functionals, with PBE0's charges and bond orders, in the DFT code (2 atoms): 8 s on 4 vCPUs (AMD EPYC).", "PBE0 single points without and with spin–orbit coupling, in the DFT code, 2 runs (16 to 18 atoms): 19 to 48 s each on 8 vCPUs (AMD EPYC).", "CCSD(T) in a triple-zeta basis, and MP2 in a quadruple-zeta one, in the DFT code, 2 runs (16 to 18 atoms): 381 to 1,003 s each on 32 vCPUs (AMD EPYC).", "CCSD(T) in a triple-zeta basis, and MP2 in a quadruple-zeta one, in the DFT code, in which at least one calculation stopped for want of memory (16 atoms): 110 s on 16 vCPUs (AMD EPYC).", "PBE0 single points without and with spin–orbit coupling, in the DFT code (2 atoms): 4 s on 4 vCPUs (AMD EPYC).", "CCSD(T) in a triple-zeta basis, and MP2 in a quadruple-zeta one, in the DFT code (2 atoms): 4 s on 4 vCPUs (AMD EPYC).", "PBE0-D3(BJ) single points of the two unrelaxed fragments, in the DFT code (16 atoms): 17 s on 8 vCPUs (AMD EPYC)."]}